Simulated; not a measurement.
{"title": "Ga dissolved in CoSi₂", "series": ["Ga in silicides, between the sites", "Ga in silicides, on a metal's site", "Ga in silicides, on a non-metal's site", "Guests in CoSi₂, between the sites", "Guests in CoSi₂, on the Co site", "Guests in CoSi₂, on the Si site"], "method": "Plane-wave PAW DFT in our DFT code, in a neutral periodic cell of the ideal crystal, of fixed size, at 0 K, with no zero-point energy or spin–orbit coupling. The learned potential PET-OMat-S 1.0 proposed starting structures, and gives none of the values. r²SCAN relaxed them with quicker settings: a 2×2×2 k-mesh, a smearing of 0.2 eV, coarser grids, larger cores for a host's late metals, and plane waves that fade out around 390 eV. r²SCAN's energies are single points at those structures, on a 5×5×5 mesh (interpolated from a coarser one) with that cutoff at 510 eV and a search for lower electronic and magnetic states, and are extrapolated from a smearing of 0.1 eV to none. PBEsol, RPBE and optB86b-vdW gave single points on the coarse mesh, with spin only where r²SCAN has moments and with those structures stretched to each one's own lattice, and take r²SCAN's correction for the mesh.", "definitions": "A solution energy is that of putting one guest atom in the crystal, and is positive where that costs energy. The guest comes from orthorhombic (α) Ga. A removed host atom goes to a reservoir at either of two limits. Each is where the host meets that pure element (hexagonal close-packed Co; diamond-cubic Si) or, if that comes first, where the other element's vacancies cost nothing. Each method has its own limits, which are named as in r²SCAN. These are outer bounds, which ignore antisites, the host's other compounds and any that the guest would form. A relaxation volume is by how much the defect would swell a free crystal, from the cell's pressure. The strain energy is roughly what that swelling would take off the solution energy, and hasn't been taken off. A route's highest saddle includes the making of any vacancy, and so is its activation energy in equilibrium, along its easiest direction. Routes and sites that aren't listed aren't compared, and may be lower.", "known_errors": "These solution energies haven't been checked against measurements. Interstitials' barriers in compounds haven't been checked against measurements. In compounds, activation energies were on average 51% off the measured ones, and 9 of 10 were too high. That misses our mark for the values. In tests, a final mesh 1.6 times as dense moved 9 solution energies by 0.03 eV on average (0.9% of their size, and 0.06 eV at most). Cells of twice the size moved 15 solution energies by 0.05 eV on average (1.4% of their size, and 0.19 eV at most). VASP in our DFT code's place moved 9 solution energies by 0.01 eV on average (0.3% of their size, and 0.03 eV at most).", "doubts": ["Some of these results are doubtful; see the notes after them."], "host": {"name": "CoSi₂", "structure": "fluorite", "space_group": "Fm-3m (225)", "r²SCAN lattice constants, Å": [5.316, 5.316, 5.316], "r²SCAN bulk modulus, GPa": 197, "supercell": "192 sites, at least 15.04 Å from their images", "formation energy, eV per atom": {"r²SCAN": -0.41, "PBEsol": -0.58, "RPBE": -0.41, "optB86b-vdW": -0.45}, "r²SCAN mean Bader charges, e": {"Co": -1.16, "Si": 0.58}, "r²SCAN chemical potentials, in eV from the pure elements'": {"Co-rich": {"Co": 0.0, "Si": -0.62}, "Si-rich": {"Co": -1.23, "Si": 0.0}}}, "sites": {"on the Co site": {"solution energy, eV": {"against pure Co": {"r²SCAN": 2.09, "PBEsol": 2.33, "RPBE": 2.24, "optB86b-vdW": 2.32}, "Co-rich": {"r²SCAN": 2.09, "PBEsol": 2.33, "RPBE": 2.24, "optB86b-vdW": 2.32}, "Si-rich": {"r²SCAN": 0.86, "PBEsol": 0.6, "RPBE": 1.0, "optB86b-vdW": 0.98}}, "agreement": "r²SCAN, PBEsol, RPBE and optB86b-vdW put its value against pure Co from 2.09 to 2.33 eV, a spread of 11% of r²SCAN's value.", "in r²SCAN": {"guest's nearest atoms' distances, Å": {"Si": [2.48, 2.48, 2.48, 2.48, 2.48, 2.48, 2.48, 2.48]}, "guest's Bader charge, e": -0.47, "guest's Bader volume, Å³": 15.1, "guest's moment, μB": 0.0, "relaxation volume, Å³": 9.4, "those distances in the perfect crystal, Å": {"Si": [2.3, 2.3, 2.3, 2.3, 2.3, 2.3, 2.3, 2.3]}, "guest's distance from the site, Å": 0.0, "largest move of a host atom, Å": 0.18, "strain energy of the fixed cell, eV": 0.02, "atoms around the guest (x y z from it, Å)": "Si 1.43 -1.43 1.43; Si 1.43 -1.43 -1.43; Si 1.43 1.43 -1.43; Si -1.43 -1.43 1.43; Si -1.43 1.43 -1.43; Si -1.43 1.43 1.43; Si 1.43 1.43 1.43; Si -1.43 -1.43 -1.43"}}, "on the Si site": {"solution energy, eV": {"against pure Si": {"r²SCAN": 0.76, "PBEsol": 0.84, "RPBE": 0.71, "optB86b-vdW": 0.68}, "Co-rich": {"r²SCAN": 0.15, "PBEsol": -0.03, "RPBE": 0.09, "optB86b-vdW": 0.01}, "Si-rich": {"r²SCAN": 0.76, "PBEsol": 0.84, "RPBE": 0.71, "optB86b-vdW": 0.68}}, "agreement": "r²SCAN, PBEsol, RPBE and optB86b-vdW put its value against pure Si from 0.68 to 0.84 eV, a spread of 21% of r²SCAN's value.", "in r²SCAN": {"guest's nearest atoms' distances, Å": {"Co": [2.37, 2.37, 2.37, 2.37], "Si": [2.67, 2.67, 2.67, 2.67, 2.67, 2.67]}, "guest's Bader charge, e": 0.49, "guest's Bader volume, Å³": 12.3, "guest's moment, μB": 0.0, "relaxation volume, Å³": 3.3, "those distances in the perfect crystal, Å": {"Co": [2.3, 2.3, 2.3, 2.3], "Si": [2.66, 2.66, 2.66, 2.66, 2.66, 2.66]}, "guest's distance from the site, Å": 0.0, "largest move of a host atom, Å": 0.07, "strain energy of the fixed cell, eV": 0.0, "atoms around the guest (x y z from it, Å)": "Co 1.37 -1.36 1.37; Co -1.36 1.37 1.37; Co 1.37 1.37 -1.36; Co -1.37 -1.37 -1.37; Si 0.00 0.00 -2.67; Si 2.67 0.00 0.00; Si 0.00 -2.67 0.00; Si -2.67 0.00 0.00; Si 0.00 2.67 0.00; Si 0.00 0.00 2.67"}}, "added, as an interstitial": {"solution energy, eV": {"r²SCAN": 1.7, "PBEsol": 1.58, "RPBE": 1.73, "optB86b-vdW": 1.78}, "agreement": "r²SCAN, PBEsol, RPBE and optB86b-vdW put it from 1.58 to 1.78 eV, a spread of 12% of r²SCAN's value.", "in r²SCAN": {"form": "The guest is on a site of Co, 0.03 Å from its centre. An atom of Co (2.4 Å from the guest) lies off the sites, 2.36 Å from an atom of Si.", "guest's nearest atoms' distances, Å": {"Co": [2.44], "Si": [2.46, 2.46, 2.46, 2.47, 2.57, 2.57, 2.58, 2.58]}, "guest's Bader charge, e": -0.29, "guest's Bader volume, Å³": 14.5, "guest's moment, μB": 0.0, "relaxation volume, Å³": 13.2, "atoms around the guest (x y z from it, Å)": "Co 0.00 -2.44 0.00; Si -1.44 1.39 1.44; Si 1.44 1.39 -1.44; Si -1.44 1.39 -1.44; Si 1.44 1.39 1.44; Si 1.51 -1.44 -1.51; Si -1.51 -1.44 1.51; Si 1.51 -1.44 1.51; Si -1.51 -1.44 -1.51", "strain energy of the fixed cell, eV": 0.04}}}, "compared": {"Co-rich": {"lowest of these sites": {"r²SCAN": "Si site", "PBEsol": "Si site", "RPBE": "Si site", "optB86b-vdW": "Si site"}, "each route's highest saddle over the guest on its lowest site, eV": {"as an interstitial": {"r²SCAN": 4.52, "PBEsol": 4.5, "RPBE": 4.27, "optB86b-vdW": 4.5}, "by Si vacancies": {"r²SCAN": 3.25, "PBEsol": 3.23, "RPBE": 2.78, "optB86b-vdW": 3.01}}, "lowest of these routes": {"r²SCAN": "by Si vacancies", "PBEsol": "by Si vacancies", "RPBE": "by Si vacancies", "optB86b-vdW": "by Si vacancies"}}, "Si-rich": {"lowest of these sites": {"r²SCAN": "Si site", "PBEsol": "Co site", "RPBE": "Si site", "optB86b-vdW": "Si site"}, "each route's highest saddle over the guest on its lowest site, eV": {"as an interstitial": {"r²SCAN": 3.9, "PBEsol": 3.87, "RPBE": 3.65, "optB86b-vdW": 3.83}, "by Si vacancies": {"r²SCAN": 3.86, "PBEsol": 4.34, "RPBE": 3.4, "optB86b-vdW": 3.68}}, "lowest of these routes": {"r²SCAN": "by Si vacancies", "PBEsol": "as an interstitial", "RPBE": "by Si vacancies", "optB86b-vdW": "by Si vacancies"}}}, "notes_on_the_results": {"doubts": ["With the quicker settings r²SCAN also found a structure 0.13 eV under the lowest interstitial, in which the defect has come apart or disordered the host. It isn't counted.", "The route as an interstitial has doubts, which its own record lists.", "The route by Si vacancies has doubts, which its own record lists."]}, "run_times": ["r²SCAN relaxation of the perfect supercell, in our DFT code (192 atoms): 121 s on 16 vCPUs (AMD EPYC).", "r²SCAN single points at the full cutoff, on the fine mesh with a search for lower electronic states, and on the coarse mesh, in our DFT code, 9 runs (192 to 193 atoms): 717 to 2,992 s each on 32 vCPUs (AMD EPYC, AMD EPYC 9755, Intel Xeon).", "single points in PBEsol, RPBE, optB86b-vdW, in our DFT code, 4 runs (192 to 193 atoms): 211 to 3,769 s each on 8 vCPUs (AMD EPYC, Intel Xeon).", "relaxations of a reference crystal or molecule in each functional, in our DFT code, 8 runs (2 to 8 atoms): 6 to 79 s each on 8 vCPUs (AMD EPYC).", "a search for single sites' forms with the learned potential PET-OMat-S 1.0, which only proposes structures, 2 runs (192 atoms): 60 to 72 s each on 4 vCPUs (Intel Xeon).", "r²SCAN relaxations of one site, in our DFT code, 2 runs (192 atoms): 234 to 306 s each on 8 vCPUs (AMD EPYC, Intel Xeon).", "a search for forms and paths with the learned potential PET-OMat-S 1.0, which only proposes structures, 2 runs (193 atoms): 2,129 to 3,556 s each on 8 vCPUs (AMD EPYC, Intel Xeon).", "a stretch of the search for the lowest path, which is many r²SCAN relaxations and elastic bands, in our DFT code, 6 runs (193 atoms): 415 to 5,015 s each on 16 vCPUs (AMD EPYC, Intel Xeon)."]}